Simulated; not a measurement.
{"formula": "Hf3Ni2Pt2As4", "space_group": "Pm", "property": "band gap", "method": {"name": "HSE06, without phonons or spin–orbit coupling, but for the values that name the coupling", "program": "dft", "known_error": "In our tests HSE06 closed several narrow gaps, of up to 0.3 eV, and an optical one of 0.75 eV. A zero can also be false where the real crystal has a lower symmetry."}, "values": {"band_gap_eV": 0.0, "band_gap_with_spin_orbit_eV": 0.0}, "structure": {"cell": {"a": 6.517, "b": 3.866, "c": 7.412, "beta": 89.81}, "sites": [["Hf", "1a", 0, 0, 0], ["Hf", "1a", 0.4828, 0, 0.8758], ["Hf", "1b", 0.5551, 0.5, 0.5003], ["Ni", "1a", 0.3953, 0, 0.2411], ["Ni", "1b", 0.6317, 0.5, 0.1371], ["Pt", "1a", 0.8537, 0, 0.6119], ["Pt", "1b", 0.2037, 0.5, 0.7525], ["As", "1a", 0.2476, 0, 0.5334], ["As", "1a", 0.7689, 0, 0.288], ["As", "1b", 0.2656, 0.5, 0.1042], ["As", "1b", 0.7721, 0.5, 0.8384]], "relaxed_in": "r²SCAN", "starting_structure": "a calculated one from the Open Quantum Materials Database"}, "ground_state": {"method": "r²SCAN", "program": "dft", "energy_above_hull_meV_per_atom": 79, "band_gap_eV": 0.0, "band_gap_with_spin_orbit_eV": 0.0, "magnetic_order": "none"}, "notes_on_the_results": {"notes": ["The valence and conduction bands overlap, by at least 0.20 eV.", "When HSE06 is made self-consistent with spin–orbit coupling, any gap is still under 0.05 eV."]}, "run_times": {"this_property": ["HSE06 single point with band energies (11 atoms, 105 k-points, bands at 15 k-points): 60 s on 16 vCPUs (AMD EPYC).", "HSE06+SOC single point with band energies (11 atoms, 105 k-points, bands at 4 k-points): 6.8 min on 32 vCPUs (Intel Xeon).", "Together these used 3.9 vCPU-hours."]}}